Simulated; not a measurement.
{"material": "amorphous Al₀.₈Ba₀.₂O₁.₄ on 4H-SiC", "family": "amorphous insulators on GaN and silicon carbide", "design": {"channel": "4H-SiC", "host": "Al", "guest": "Ba", "share": 0.2, "nitrogen": 0}, "what": "one periodic stack of amorphous Al₀.₈Ba₀.₂O₁.₄ and 4H-SiC(0001), with two interfaces", "formula": "Al36Ba9C120H24O75Si120", "method": "Quenched from the melt with the learned potential PET-MAD, and partly relaxed in r²SCAN with the channel's inner planes held. The barriers use this stack's line-up, HSE06 edges for the channel, and dielectric-dependent PBE0 edges for the vibrating glass. The channel is two mirrored halves, whose backs are capped with hydrogen and face each other across a gap.", "check_against_measurements": {"summary": "Barriers for holes were compared with 18 photoemission values from three groups, mostly of simple oxides on GaN. A change of insulator within one group's values was 0.63 eV off, against 1.03 eV for predicting no change, but among the metal oxides alone it was hardly better than predicting no change. Barriers for electrons failed the same check (1.6 eV off, no better than no change), and oxynitrides, the interface's own dipole and the other properties are unchecked.", "properties": {"barrier for holes": {"bar": "missed, with an error in a change of 0.63 eV, where 0.5 was allowed and predicting no change gives 1.03", "least_change_taken_as_resolved": "0.65 eV"}}, "failed": {"barrier for electrons": "an error in a change of 1.63 eV, against a bar of 0.50 and 1.60 for predicting no change"}}, "known_limit": "Against 12 measured cases on GaN and SiC, ten of this method's conduction edges were within about 0.8 eV, as often high as low. MgO's was about 3 eV too low, and that of an oxide of Al and Ti 1.5 eV too high. So a change in the barrier for electrons between insulators was no better than predicting none.", "caveats": ["By our own rule, a cell is partly crystallised if its cations' strongest Bragg peak is over half a perfect crystal's. Glassy ones have 0.15 to 0.4 of it, and some lie between.", "The hybrid's gaps of these glasses can miss those of real films by about 2 eV either way. Silica's is 9.9 eV against a measured 8.9 (Afanas'ev and Stesmans, 2000), and MgO's barriers on GaN are 2.3 eV for holes and 0.1 for electrons, against a measured 1.2 and 2.8 (Supardan and colleagues, 2019)."], "against_photoemission": "This very pair wasn't compared. In the check's Al₂O₃ on 4H-SiC, the insulator's conduction edge over the channel's valence edge is 0.82 eV below one group's measured value, and the barrier for holes is 0.71 eV above one group's measured value. This design may miss by another amount.", "quench_ps": 13.8, "partly_crystallised": false, "strongest_bragg_peak_of_the_cations": 0.146, "barriers_ev": {"electrons": 1.511, "holes": 2.281}, "r2scan_gap_at_one_k_point_ev": 1.921, "largest_force_left_ev_angstrom": 0.104, "structure_from_learned_potential": {"lattice_angstrom": [[9.228, 5.328, 0.0], [-9.228, 5.328, 0.0], [0.0, 0.0, 47.917]], "sites_fractional": [["Si", 0.0033, 0.5013, 0.5729], ["Si", 0.1654, 0.8305, 0.5733], ["Si", 0.998, 0.9978, 0.5704], ["Si", 0.1672, 0.3415, 0.5746], ["Si", 0.3368, 0.6758, 0.5742], ["Si", 0.3359, 0.1679, 0.565], ["Si", 0.5086, 0.5078, 0.574], ["Si", 0.6674, 0.8332, 0.5692], ["Si", 0.5125, 0.0037, 0.5729], ["Si", 0.6718, 0.3292, 0.5736], ["Si", 0.8359, 0.6692, 0.5731], ["Si", 0.8384, 0.1665, 0.5705], ["C", 0.1696, 0.6693, 0.5592], ["C", 0.3375, 0.9998, 0.5608], ["C", 0.1682, 0.1703, 0.5602], ["C", 0.3379, 0.5052, 0.5613], ["C", 0.5013, 0.8351, 0.5581], ["C", 0.504, 0.3361, 0.5602], ["C", 0.6704, 0.6676, 0.5582], ["C", 0.8355, 0.9999, 0.557], ["C", 0.6716, 0.1674, 0.5579], ["C", 0.8344, 0.5009, 0.5601], ["C", 0.0034, 0.834, 0.5587], ["C", 0.003, 0.3351, 0.5585], ["Si", 0.167, 0.6668, 0.5199], ["Si", 0.334, 0.9989, 0.5194], ["Si", 0.1663, 0.1679, 0.5192], ["Si", 0.334, 0.5018, 0.5207], ["Si", 0.4998, 0.8334, 0.5192], ["Si", 0.5016, 0.3348, 0.5193], ["Si", 0.6671, 0.6665, 0.5193], ["Si", 0.8332, 0.9998, 0.5185], ["Si", 0.6679, 0.1668, 0.5192], ["Si", 0.8336, 0.5, 0.5203], ["Si", 0.9999, 0.8323, 0.5195], ["Si", 0.0006, 0.3342, 0.5195], ["C", 0.1667, 0.5, 0.5063], ["C", 0.3333, 0.8333, 0.5063], ["C", 0.1667, 1.0, 0.5063], ["C", 0.3333, 0.3333, 0.5063], ["C", 0.5, 0.6667, 0.5063], ["C", 0.5, 0.1667, 0.5063], ["C", 0.6667, 0.5, 0.5063], ["C", 0.8333, 0.8333, 0.5063], ["C", 0.6667, 1.0, 0.5063], ["C", 0.8333, 0.3333, 0.5063], ["C", 0.0, 0.6667, 0.5063], ["C", 0.0, 0.1667, 0.5063], ["Si", 0.1667, 0.5, 0.4668], ["Si", 0.3333, 0.8333, 0.4668], ["Si", 0.1667, 1.0, 0.4668], ["Si", 0.3333, 0.3333, 0.4668], ["Si", 0.5, 0.6667, 0.4668], ["Si", 0.5, 0.1667, 0.4668], ["Si", 0.6667, 0.5, 0.4668], ["Si", 0.8333, 0.8333, 0.4668], ["Si", 0.6667, 1.0, 0.4668], ["Si", 0.8333, 0.3333, 0.4668], ["Si", 0.0, 0.6667, 0.4668], ["Si", 0.0, 0.1667, 0.4668], ["C", 0.1667, 0.6667, 0.4537], ["C", 0.3333, 0.0, 0.4537], ["C", 0.1667, 0.1667, 0.4537], ["C", 0.3333, 0.5, 0.4537], ["C", 0.5, 0.8333, 0.4537], ["C", 0.5, 0.3333, 0.4537], ["C", 0.6667, 0.6667, 0.4537], ["C", 0.8333, 0.0, 0.4537], ["C", 0.6667, 0.1667, 0.4537], ["C", 0.8333, 0.5, 0.4537], ["C", 0.0, 0.8333, 0.4537], ["C", 0.0, 0.3333, 0.4537], ["Si", 0.1667, 0.6667, 0.4143], ["Si", 0.3333, 0.0, 0.4143], ["Si", 0.1667, 0.1667, 0.4143], ["Si", 0.3333, 0.5, 0.4143], ["Si", 0.5, 0.8333, 0.4143], ["Si", 0.5, 0.3333, 0.4143], ["Si", 0.6667, 0.6667, 0.4143], ["Si", 0.8333, 0.0, 0.4143], ["Si", 0.6667, 0.1667, 0.4143], ["Si", 0.8333, 0.5, 0.4143], ["Si", 0.0, 0.8333, 0.4143], ["Si", 0.0, 0.3333, 0.4143], ["C", 1.0, 0.5, 0.4012], ["C", 0.1667, 0.8333, 0.4012], ["C", 0.0, 0.0, 0.4012], ["C", 0.1667, 0.3333, 0.4012], ["C", 0.3333, 0.6667, 0.4012], ["C", 0.3333, 0.1667, 0.4012], ["C", 0.5, 0.5, 0.4012], ["C", 0.6667, 0.8333, 0.4012], ["C", 0.5, 1.0, 0.4012], ["C", 0.6667, 0.3333, 0.4012], ["C", 0.8333, 0.6667, 0.4012], ["C", 0.8333, 0.1667, 0.4012], ["Si", 1.0, 0.5, 0.3617], ["Si", 0.1667, 0.8333, 0.3617], ["Si", 0.0, 0.0, 0.3617], ["Si", 0.1667, 0.3333, 0.3617], ["Si", 0.3333, 0.6667, 0.3617], ["Si", 0.3333, 0.1667, 0.3617], ["Si", 0.5, 0.5, 0.3617], ["Si", 0.6667, 0.8333, 0.3617], ["Si", 0.5, 1.0, 0.3617], ["Si", 0.6667, 0.3333, 0.3617], ["Si", 0.8333, 0.6667, 0.3617], ["Si", 0.8333, 0.1667, 0.3617], ["C", 0.1667, 0.6667, 0.3486], ["C", 0.3333, 0.0, 0.3486], ["C", 0.1667, 0.1667, 0.3486], ["C", 0.3333, 0.5, 0.3486], ["C", 0.5, 0.8333, 0.3486], ["C", 0.5, 0.3333, 0.3486], ["C", 0.6667, 0.6667, 0.3486], ["C", 0.8333, 0.0, 0.3486], ["C", 0.6667, 0.1667, 0.3486], ["C", 0.8333, 0.5, 0.3486], ["C", 0.0, 0.8333, 0.3486], ["C", 0.0, 0.3333, 0.3486], ["H", 0.1667, 0.6667, 0.3262], ["H", 0.3333, 0.0, 0.3262], ["H", 0.1667, 0.1667, 0.3262], ["H", 0.3333, 0.5, 0.3262], ["H", 0.5, 0.8333, 0.3262], ["H", 0.5, 0.3333, 0.3262], ["H", 0.6667, 0.6667, 0.3262], ["H", 0.8333, 0.0, 0.3262], ["H", 0.6667, 0.1667, 0.3262], ["H", 0.8333, 0.5, 0.3262], ["H", 0.0, 0.8333, 0.3262], ["H", 0.0, 0.3333, 0.3262], ["Si", 0.9998, 0.5031, 0.0074], ["Si", 0.1644, 0.8399, 0.0003], ["Si", 0.9992, 0.0097, 0.9978], ["Si", 0.1677, 0.3375, 0.0003], ["Si", 0.3345, 0.6723, 0.9992], ["Si", 0.3372, 0.1723, 0.9982], ["Si", 0.5046, 0.5087, 0.9989], ["Si", 0.6665, 0.8401, 0.0015], ["Si", 0.4963, 0.0022, 0.0003], ["Si", 0.6647, 0.3349, 0.9997], ["Si", 0.8332, 0.6762, 0.9991], ["Si", 0.8291, 0.1687, 0.0001], ["C", 0.167, 0.6713, 0.0132], ["C", 0.3319, 0.004, 0.0134], ["C", 0.1689, 0.1708, 0.0121], ["C", 0.3346, 0.5054, 0.0119], ["C", 0.4972, 0.837, 0.0135], ["C", 0.5007, 0.3397, 0.0126], ["C", 0.6676, 0.6713, 0.0139], ["C", 0.8349, 0.0062, 0.0136], ["C", 0.6638, 0.1681, 0.0132], ["C", 0.8329, 0.5053, 0.0119], ["C", 0.9992, 0.8409, 0.0121], ["C", 0.9993, 0.3358, 0.0138], ["Si", 0.1676, 0.668, 0.0533], ["Si", 0.3332, 0.0013, 0.0525], ["Si", 0.1674, 0.1669, 0.0519], ["Si", 0.3343, 0.501, 0.0521], ["Si", 0.4995, 0.834, 0.0527], ["Si", 0.4995, 0.3342, 0.052], ["Si", 0.6668, 0.6672, 0.0527], ["Si", 0.8339, 0.0009, 0.0525], ["Si", 0.6654, 0.1659, 0.0525], ["Si", 0.8323, 0.5009, 0.0529], ["Si", 0.9996, 0.8358, 0.052], ["Si", 0.9999, 0.3329, 0.0535], ["C", 0.1667, 0.5, 0.0656], ["C", 0.3333, 0.8333, 0.0656], ["C", 0.1667, 1.0, 0.0656], ["C", 0.3333, 0.3333, 0.0656], ["C", 0.5, 0.6667, 0.0656], ["C", 0.5, 0.1667, 0.0656], ["C", 0.6667, 0.5, 0.0656], ["C", 0.8333, 0.8333, 0.0656], ["C", 0.6667, 1.0, 0.0656], ["C", 0.8333, 0.3333, 0.0656], ["C", 0.0, 0.6667, 0.0656], ["C", 0.0, 0.1667, 0.0656], ["Si", 0.1667, 0.5, 0.1051], ["Si", 0.3333, 0.8333, 0.1051], ["Si", 0.1667, 1.0, 0.1051], ["Si", 0.3333, 0.3333, 0.1051], ["Si", 0.5, 0.6667, 0.1051], ["Si", 0.5, 0.1667, 0.1051], ["Si", 0.6667, 0.5, 0.1051], ["Si", 0.8333, 0.8333, 0.1051], ["Si", 0.6667, 1.0, 0.1051], ["Si", 0.8333, 0.3333, 0.1051], ["Si", 0.0, 0.6667, 0.1051], ["Si", 0.0, 0.1667, 0.1051], ["C", 0.1667, 0.6667, 0.1183], ["C", 0.3333, 0.0, 0.1183], ["C", 0.1667, 0.1667, 0.1183], ["C", 0.3333, 0.5, 0.1183], ["C", 0.5, 0.8333, 0.1183], ["C", 0.5, 0.3333, 0.1183], ["C", 0.6667, 0.6667, 0.1183], ["C", 0.8333, 0.0, 0.1183], ["C", 0.6667, 0.1667, 0.1183], ["C", 0.8333, 0.5, 0.1183], ["C", 0.0, 0.8333, 0.1183], ["C", 0.0, 0.3333, 0.1183], ["Si", 0.1667, 0.6667, 0.1576], ["Si", 0.3333, 0.0, 0.1576], ["Si", 0.1667, 0.1667, 0.1576], ["Si", 0.3333, 0.5, 0.1576], ["Si", 0.5, 0.8333, 0.1576], ["Si", 0.5, 0.3333, 0.1576], ["Si", 0.6667, 0.6667, 0.1576], ["Si", 0.8333, 0.0, 0.1576], ["Si", 0.6667, 0.1667, 0.1576], ["Si", 0.8333, 0.5, 0.1576], ["Si", 0.0, 0.8333, 0.1576], ["Si", 0.0, 0.3333, 0.1576], ["C", 1.0, 0.5, 0.1707], ["C", 0.1667, 0.8333, 0.1707], ["C", 0.0, 0.0, 0.1707], ["C", 0.1667, 0.3333, 0.1707], ["C", 0.3333, 0.6667, 0.1707], ["C", 0.3333, 0.1667, 0.1707], ["C", 0.5, 0.5, 0.1707], ["C", 0.6667, 0.8333, 0.1707], ["C", 0.5, 1.0, 0.1707], ["C", 0.6667, 0.3333, 0.1707], ["C", 0.8333, 0.6667, 0.1707], ["C", 0.8333, 0.1667, 0.1707], ["Si", 1.0, 0.5, 0.2102], ["Si", 0.1667, 0.8333, 0.2102], ["Si", 0.0, 0.0, 0.2102], ["Si", 0.1667, 0.3333, 0.2102], ["Si", 0.3333, 0.6667, 0.2102], ["Si", 0.3333, 0.1667, 0.2102], ["Si", 0.5, 0.5, 0.2102], ["Si", 0.6667, 0.8333, 0.2102], ["Si", 0.5, 1.0, 0.2102], ["Si", 0.6667, 0.3333, 0.2102], ["Si", 0.8333, 0.6667, 0.2102], ["Si", 0.8333, 0.1667, 0.2102], ["C", 0.1667, 0.6667, 0.2233], ["C", 0.3333, 0.0, 0.2233], ["C", 0.1667, 0.1667, 0.2233], ["C", 0.3333, 0.5, 0.2233], ["C", 0.5, 0.8333, 0.2233], ["C", 0.5, 0.3333, 0.2233], ["C", 0.6667, 0.6667, 0.2233], ["C", 0.8333, 0.0, 0.2233], ["C", 0.6667, 0.1667, 0.2233], ["C", 0.8333, 0.5, 0.2233], ["C", 0.0, 0.8333, 0.2233], ["C", 0.0, 0.3333, 0.2233], ["H", 0.1667, 0.6667, 0.2457], ["H", 0.3333, 0.0, 0.2457], ["H", 0.1667, 0.1667, 0.2457], ["H", 0.3333, 0.5, 0.2457], ["H", 0.5, 0.8333, 0.2457], ["H", 0.5, 0.3333, 0.2457], ["H", 0.6667, 0.6667, 0.2457], ["H", 0.8333, 0.0, 0.2457], ["H", 0.6667, 0.1667, 0.2457], ["H", 0.8333, 0.5, 0.2457], ["H", 0.0, 0.8333, 0.2457], ["H", 0.0, 0.3333, 0.2457], ["Ba", 0.3559, 0.5195, 0.8443], ["Al", 0.6609, 0.4877, 0.875], ["O", 0.599, 0.0103, 0.7031], ["O", 0.6933, 0.5169, 0.6557], ["O", 0.5372, 0.5193, 0.6073], ["O", 0.5561, 0.8347, 0.7574], ["Ba", 0.8846, 0.0774, 0.6875], ["O", 0.6615, 0.8371, 0.9683], ["O", 0.9146, 0.549, 0.8378], ["O", 0.0171, 0.2567, 0.9163], ["O", 0.097, 0.3009, 0.7868], ["O", 0.4559, 0.9852, 0.8708], ["Al", 0.5018, 0.3243, 0.7876], ["Al", 0.7207, 0.3852, 0.8287], ["Ba", 0.0013, 0.85, 0.9197], ["O", 0.972, 0.8541, 0.8356], ["O", 0.7577, 0.1224, 0.8753], ["O", 0.8936, 0.0951, 0.8277], ["Al", 0.9628, 0.486, 0.7198], ["Al", 0.8691, 0.6797, 0.8482], ["O", 0.2697, 0.8239, 0.9159], ["Al", 0.7408, 0.3791, 0.6638], ["O", 0.6638, 0.2979, 0.6063], ["Al", 0.0132, 0.0358, 0.8409], ["O", 0.3877, 0.7279, 0.7062], ["O", 0.0825, 0.6778, 0.7231], ["Al", 0.9905, 0.1889, 0.9499], ["Al", 0.7142, 0.997, 0.8457], ["Al", 0.6849, 0.6475, 0.6319], ["O", 0.4359, 0.6943, 0.8079], ["Ba", 0.2576, 0.9853, 0.7395], ["O", 0.2534, 0.628, 0.7607], ["Al", 0.4897, 0.022, 0.6762], ["O", 0.3594, 0.482, 0.6834], ["O", 0.414, 0.4151, 0.8016], ["O", 0.0265, 0.3562, 0.8564], ["O", 0.1579, 0.0431, 0.6449], ["O", 0.0872, 0.785, 0.6575], ["O", 0.1497, 0.3321, 0.9666], ["Al", 0.8195, 0.973, 0.6228], ["O", 0.8244, 0.6866, 0.9653], ["O", 0.153, 0.8261, 0.6076], ["O", 0.8171, 0.4313, 0.6984], ["O", 0.7142, 0.7621, 0.9182], ["Al", 0.0681, 0.5417, 0.8459], ["O", 0.1136, 0.4611, 0.7113], ["O", 0.1625, 0.5626, 0.6528], ["O", 0.3273, 0.6873, 0.9652], ["O", 0.3975, 0.8635, 0.6527], ["O", 0.0188, 0.5031, 0.6059], ["Al", 0.6109, 0.7261, 0.8882], ["Al", 0.1102, 0.4728, 0.7768], ["O", 0.6116, 0.0016, 0.8189], ["Al", 0.7758, 0.3446, 0.7738], ["O", 0.684, 0.8268, 0.8571], ["O", 0.5557, 0.183, 0.915], ["Al", 0.6752, 0.6998, 0.9517], ["Al", 0.3502, 0.8093, 0.8853], ["Ba", 0.3576, 0.3069, 0.6443], ["O", 0.6835, 0.5408, 0.8373], ["O", 0.3492, 0.7138, 0.6078], ["Al", 0.2133, 0.739, 0.6382], ["Al", 0.5217, 0.8415, 0.629], ["O", 0.8381, 0.1477, 0.6046], ["Al", 0.0386, 0.3917, 0.6321], ["O", 0.8403, 0.688, 0.607], ["Al", 0.4078, 0.7761, 0.78], ["O", 0.0165, 0.0819, 0.8758], ["Al", 0.1673, 0.9603, 0.6755], ["Al", 0.4909, 0.6643, 0.683], ["O", 0.4411, 0.7153, 0.8931], ["Al", 0.9524, 0.2027, 0.8825], ["Al", 0.5613, 0.0807, 0.7936], ["O", 0.538, 0.0059, 0.6065], ["O", 0.6403, 0.1776, 0.7634], ["Ba", 0.2824, 0.9628, 0.8315], ["O", 0.3592, 0.174, 0.9644], ["O", 0.6436, 0.766, 0.7053], ["O", 0.3388, 0.0253, 0.6901], ["O", 0.3318, 0.2023, 0.7707], ["O", 0.9468, 0.4309, 0.7566], ["O", 0.9781, 0.9869, 0.6042], ["O", 0.1681, 0.8346, 0.9665], ["Al", 0.1852, 0.4527, 0.678], ["O", 0.5908, 0.1921, 0.6582], ["O", 0.6657, 0.8354, 0.6036], ["Al", 0.561, 0.8564, 0.7217], ["O", 0.3827, 0.9278, 0.7848], ["O", 0.66, 0.3227, 0.9665], ["O", 0.6907, 0.4488, 0.781], ["O", 0.1078, 0.5004, 0.8126], ["O", 0.8537, 0.3247, 0.6458], ["O", 0.5195, 0.5351, 0.9647], ["Al", 0.2277, 0.6432, 0.7242], ["Al", 0.2397, 0.2602, 0.7938], ["O", 0.5395, 0.2235, 0.813], ["O", 0.8324, 0.6395, 0.8837], ["Ba", 0.3141, 0.4823, 0.9259], ["O", 0.1557, 0.3454, 0.6081], ["O", 0.6993, 0.0052, 0.6448], ["O", 0.5509, 0.7022, 0.6483], ["O", 0.5291, 0.5256, 0.8861], ["O", 0.8415, 0.1788, 0.9668], ["O", 0.0782, 0.2926, 0.6605], ["O", 0.0572, 0.961, 0.7028], ["Al", 0.6957, 0.17, 0.6277], ["O", 0.1758, 0.1458, 0.8229], ["Al", 0.5163, 0.179, 0.949], ["Al", 0.6036, 0.1508, 0.8829], ["Al", 0.3174, 0.8355, 0.9501], ["O", 0.2088, 0.6947, 0.8611], ["O", 0.9991, 0.0329, 0.9636], ["Ba", 0.849, 0.7023, 0.6963], ["Ba", 0.6636, 0.7136, 0.7955], ["Al", 0.0222, 0.8707, 0.6292], ["O", 0.8227, 0.3119, 0.8087], ["Al", 0.9727, 0.2861, 0.8188], ["O", 0.6585, 0.3232, 0.8651], ["O", 0.4767, 0.9989, 0.9651], ["O", 0.8473, 0.8456, 0.646]]}, "structure_after_r2scan": {"lattice_angstrom": [[9.228, 5.328, 0.0], [-9.228, 5.328, 0.0], [0.0, 0.0, 47.917]], "sites_fractional": [["Si", 0.0018, 0.4983, 0.5727], ["Si", 0.1638, 0.8275, 0.573], ["Si", 0.9964, 0.995, 0.5705], ["Si", 0.1658, 0.3384, 0.5741], ["Si", 0.3348, 0.6721, 0.5738], ["Si", 0.3348, 0.1656, 0.5651], ["Si", 0.5076, 0.5051, 0.5736], ["Si", 0.6659, 0.8306, 0.5692], ["Si", 0.5105, 0.0006, 0.5728], ["Si", 0.6689, 0.3254, 0.5736], ["Si", 0.8348, 0.6663, 0.573], ["Si", 0.8369, 0.1639, 0.5705], ["C", 0.1679, 0.6663, 0.5591], ["C", 0.3361, 0.9974, 0.5608], ["C", 0.1667, 0.1674, 0.5601], ["C", 0.3368, 0.5026, 0.5611], ["C", 0.4999, 0.8324, 0.5581], ["C", 0.5028, 0.3337, 0.5599], ["C", 0.6698, 0.6659, 0.5581], ["C", 0.8341, 0.9977, 0.5571], ["C", 0.6703, 0.1648, 0.5579], ["C", 0.8327, 0.498, 0.5603], ["C", 0.0021, 0.8318, 0.5586], ["C", 0.0013, 0.3325, 0.5583], ["Si", 0.1666, 0.6662, 0.5199], ["Si", 0.3339, 0.9986, 0.5193], ["Si", 0.1662, 0.1673, 0.5191], ["Si", 0.3339, 0.5013, 0.5207], ["Si", 0.4998, 0.833, 0.5193], ["Si", 0.5012, 0.3343, 0.5193], ["Si", 0.667, 0.6663, 0.5193], ["Si", 0.833, 0.9993, 0.5186], ["Si", 0.6679, 0.1664, 0.5193], ["Si", 0.8333, 0.4993, 0.5204], ["Si", 0.9996, 0.8318, 0.5195], ["Si", 0.0003, 0.3338, 0.5195], ["C", 0.1667, 0.5, 0.5063], ["C", 0.3333, 0.8333, 0.5063], ["C", 0.1667, 1.0, 0.5063], ["C", 0.3333, 0.3333, 0.5063], ["C", 0.5, 0.6667, 0.5063], ["C", 0.5, 0.1667, 0.5063], ["C", 0.6667, 0.5, 0.5063], ["C", 0.8333, 0.8333, 0.5063], ["C", 0.6667, 1.0, 0.5063], ["C", 0.8333, 0.3333, 0.5063], ["C", 0.0, 0.6667, 0.5063], ["C", 0.0, 0.1667, 0.5063], ["Si", 0.1667, 0.5, 0.4668], ["Si", 0.3333, 0.8333, 0.4668], ["Si", 0.1667, 1.0, 0.4668], ["Si", 0.3333, 0.3333, 0.4668], ["Si", 0.5, 0.6667, 0.4668], ["Si", 0.5, 0.1667, 0.4668], ["Si", 0.6667, 0.5, 0.4668], ["Si", 0.8333, 0.8333, 0.4668], ["Si", 0.6667, 1.0, 0.4668], ["Si", 0.8333, 0.3333, 0.4668], ["Si", 0.0, 0.6667, 0.4668], ["Si", 0.0, 0.1667, 0.4668], ["C", 0.1667, 0.6667, 0.4537], ["C", 0.3333, 0.0, 0.4537], ["C", 0.1667, 0.1667, 0.4537], ["C", 0.3333, 0.5, 0.4537], ["C", 0.5, 0.8333, 0.4537], ["C", 0.5, 0.3333, 0.4537], ["C", 0.6667, 0.6667, 0.4537], ["C", 0.8333, 0.0, 0.4537], ["C", 0.6667, 0.1667, 0.4537], ["C", 0.8333, 0.5, 0.4537], ["C", 0.0, 0.8333, 0.4537], ["C", 0.0, 0.3333, 0.4537], ["Si", 0.1667, 0.6667, 0.4143], ["Si", 0.3333, 0.0, 0.4143], ["Si", 0.1667, 0.1667, 0.4143], ["Si", 0.3333, 0.5, 0.4143], ["Si", 0.5, 0.8333, 0.4143], ["Si", 0.5, 0.3333, 0.4143], ["Si", 0.6667, 0.6667, 0.4143], ["Si", 0.8333, 0.0, 0.4143], ["Si", 0.6667, 0.1667, 0.4143], ["Si", 0.8333, 0.5, 0.4143], ["Si", 0.0, 0.8333, 0.4143], ["Si", 0.0, 0.3333, 0.4143], ["C", 1.0, 0.5, 0.4012], ["C", 0.1667, 0.8333, 0.4012], ["C", 0.0, 0.0, 0.4012], ["C", 0.1667, 0.3333, 0.4012], ["C", 0.3333, 0.6667, 0.4012], ["C", 0.3333, 0.1667, 0.4012], ["C", 0.5, 0.5, 0.4012], ["C", 0.6667, 0.8333, 0.4012], ["C", 0.5, 1.0, 0.4012], ["C", 0.6667, 0.3333, 0.4012], ["C", 0.8333, 0.6667, 0.4012], ["C", 0.8333, 0.1667, 0.4012], ["Si", 1.0, 0.5, 0.3617], ["Si", 0.1667, 0.8333, 0.3617], ["Si", 0.0, 0.0, 0.3617], ["Si", 0.1667, 0.3333, 0.3617], ["Si", 0.3333, 0.6667, 0.3617], ["Si", 0.3333, 0.1667, 0.3617], ["Si", 0.5, 0.5, 0.3617], ["Si", 0.6667, 0.8333, 0.3617], ["Si", 0.5, 1.0, 0.3617], ["Si", 0.6667, 0.3333, 0.3617], ["Si", 0.8333, 0.6667, 0.3617], ["Si", 0.8333, 0.1667, 0.3617], ["C", 0.1667, 0.6667, 0.3486], ["C", 0.3333, 0.0, 0.3486], ["C", 0.1667, 0.1667, 0.3486], ["C", 0.3333, 0.5, 0.3486], ["C", 0.5, 0.8333, 0.3486], ["C", 0.5, 0.3333, 0.3486], ["C", 0.6667, 0.6667, 0.3486], ["C", 0.8333, 0.0, 0.3486], ["C", 0.6667, 0.1667, 0.3486], ["C", 0.8333, 0.5, 0.3486], ["C", 0.0, 0.8333, 0.3486], ["C", 0.0, 0.3333, 0.3486], ["H", 0.1667, 0.6667, 0.3262], ["H", 0.3333, 0.0, 0.3262], ["H", 0.1667, 0.1667, 0.3262], ["H", 0.3333, 0.5, 0.3262], ["H", 0.5, 0.8333, 0.3262], ["H", 0.5, 0.3333, 0.3262], ["H", 0.6667, 0.6667, 0.3262], ["H", 0.8333, 0.0, 0.3262], ["H", 0.6667, 0.1667, 0.3262], ["H", 0.8333, 0.5, 0.3262], ["H", 0.0, 0.8333, 0.3262], ["H", 0.0, 0.3333, 0.3262], ["Si", 0.9987, 0.5003, 0.0072], ["Si", 0.1629, 0.8359, 0.0], ["Si", 0.9975, 0.0044, 0.998], ["Si", 0.1645, 0.3329, 0.0002], ["Si", 0.3327, 0.6673, 0.9994], ["Si", 0.3353, 0.1686, 0.9982], ["Si", 0.5021, 0.5039, 0.9993], ["Si", 0.6654, 0.8367, 0.001], ["Si", 0.4939, 0.9971, 0.0002], ["Si", 0.6626, 0.3305, 0.9991], ["Si", 0.8316, 0.6719, 0.9992], ["Si", 0.8276, 0.1651, 0.9999], ["C", 0.1657, 0.6683, 0.0133], ["C", 0.3304, 0.0007, 0.0133], ["C", 0.1672, 0.1673, 0.0121], ["C", 0.3321, 0.5006, 0.012], ["C", 0.4965, 0.8335, 0.0133], ["C", 0.4996, 0.3361, 0.0126], ["C", 0.666, 0.6683, 0.0139], ["C", 0.8329, 0.0025, 0.0135], ["C", 0.6622, 0.1646, 0.0129], ["C", 0.8309, 0.5014, 0.0118], ["C", 0.9979, 0.8368, 0.0121], ["C", 0.9974, 0.333, 0.0138], ["Si", 0.1673, 0.6674, 0.0532], ["Si", 0.3327, 0.0007, 0.0523], ["Si", 0.1673, 0.1663, 0.0518], ["Si", 0.3337, 0.5, 0.052], ["Si", 0.4995, 0.8334, 0.0525], ["Si", 0.4994, 0.3334, 0.0519], ["Si", 0.6667, 0.667, 0.0526], ["Si", 0.8333, 0.0001, 0.0524], ["Si", 0.665, 0.1652, 0.0523], ["Si", 0.8319, 0.5001, 0.0528], ["Si", 0.9995, 0.835, 0.052], ["Si", 0.9996, 0.3325, 0.0534], ["C", 0.1667, 0.5, 0.0656], ["C", 0.3333, 0.8333, 0.0656], ["C", 0.1667, 1.0, 0.0656], ["C", 0.3333, 0.3333, 0.0656], ["C", 0.5, 0.6667, 0.0656], ["C", 0.5, 0.1667, 0.0656], ["C", 0.6667, 0.5, 0.0656], ["C", 0.8333, 0.8333, 0.0656], ["C", 0.6667, 1.0, 0.0656], ["C", 0.8333, 0.3333, 0.0656], ["C", 0.0, 0.6667, 0.0656], ["C", 0.0, 0.1667, 0.0656], ["Si", 0.1667, 0.5, 0.1051], ["Si", 0.3333, 0.8333, 0.1051], ["Si", 0.1667, 1.0, 0.1051], ["Si", 0.3333, 0.3333, 0.1051], ["Si", 0.5, 0.6667, 0.1051], ["Si", 0.5, 0.1667, 0.1051], ["Si", 0.6667, 0.5, 0.1051], ["Si", 0.8333, 0.8333, 0.1051], ["Si", 0.6667, 1.0, 0.1051], ["Si", 0.8333, 0.3333, 0.1051], ["Si", 0.0, 0.6667, 0.1051], ["Si", 0.0, 0.1667, 0.1051], ["C", 0.1667, 0.6667, 0.1183], ["C", 0.3333, 0.0, 0.1183], ["C", 0.1667, 0.1667, 0.1183], ["C", 0.3333, 0.5, 0.1183], ["C", 0.5, 0.8333, 0.1183], ["C", 0.5, 0.3333, 0.1183], ["C", 0.6667, 0.6667, 0.1183], ["C", 0.8333, 0.0, 0.1183], ["C", 0.6667, 0.1667, 0.1183], ["C", 0.8333, 0.5, 0.1183], ["C", 0.0, 0.8333, 0.1183], ["C", 0.0, 0.3333, 0.1183], ["Si", 0.1667, 0.6667, 0.1576], ["Si", 0.3333, 0.0, 0.1576], ["Si", 0.1667, 0.1667, 0.1576], ["Si", 0.3333, 0.5, 0.1576], ["Si", 0.5, 0.8333, 0.1576], ["Si", 0.5, 0.3333, 0.1576], ["Si", 0.6667, 0.6667, 0.1576], ["Si", 0.8333, 0.0, 0.1576], ["Si", 0.6667, 0.1667, 0.1576], ["Si", 0.8333, 0.5, 0.1576], ["Si", 0.0, 0.8333, 0.1576], ["Si", 0.0, 0.3333, 0.1576], ["C", 1.0, 0.5, 0.1707], ["C", 0.1667, 0.8333, 0.1707], ["C", 0.0, 0.0, 0.1707], ["C", 0.1667, 0.3333, 0.1707], ["C", 0.3333, 0.6667, 0.1707], ["C", 0.3333, 0.1667, 0.1707], ["C", 0.5, 0.5, 0.1707], ["C", 0.6667, 0.8333, 0.1707], ["C", 0.5, 1.0, 0.1707], ["C", 0.6667, 0.3333, 0.1707], ["C", 0.8333, 0.6667, 0.1707], ["C", 0.8333, 0.1667, 0.1707], ["Si", 1.0, 0.5, 0.2102], ["Si", 0.1667, 0.8333, 0.2102], ["Si", 0.0, 0.0, 0.2102], ["Si", 0.1667, 0.3333, 0.2102], ["Si", 0.3333, 0.6667, 0.2102], ["Si", 0.3333, 0.1667, 0.2102], ["Si", 0.5, 0.5, 0.2102], ["Si", 0.6667, 0.8333, 0.2102], ["Si", 0.5, 1.0, 0.2102], ["Si", 0.6667, 0.3333, 0.2102], ["Si", 0.8333, 0.6667, 0.2102], ["Si", 0.8333, 0.1667, 0.2102], ["C", 0.1667, 0.6667, 0.2233], ["C", 0.3333, 0.0, 0.2233], ["C", 0.1667, 0.1667, 0.2233], ["C", 0.3333, 0.5, 0.2233], ["C", 0.5, 0.8333, 0.2233], ["C", 0.5, 0.3333, 0.2233], ["C", 0.6667, 0.6667, 0.2233], ["C", 0.8333, 0.0, 0.2233], ["C", 0.6667, 0.1667, 0.2233], ["C", 0.8333, 0.5, 0.2233], ["C", 0.0, 0.8333, 0.2233], ["C", 0.0, 0.3333, 0.2233], ["H", 0.1667, 0.6667, 0.2457], ["H", 0.3333, 0.0, 0.2457], ["H", 0.1667, 0.1667, 0.2457], ["H", 0.3333, 0.5, 0.2457], ["H", 0.5, 0.8333, 0.2457], ["H", 0.5, 0.3333, 0.2457], ["H", 0.6667, 0.6667, 0.2457], ["H", 0.8333, 0.0, 0.2457], ["H", 0.6667, 0.1667, 0.2457], ["H", 0.8333, 0.5, 0.2457], ["H", 0.0, 0.8333, 0.2457], ["H", 0.0, 0.3333, 0.2457], ["Ba", 0.3432, 0.4847, 0.8445], ["Al", 0.6478, 0.4486, 0.8751], ["O", 0.5884, 0.9861, 0.7029], ["O", 0.6875, 0.5053, 0.6554], ["O", 0.5368, 0.5139, 0.6068], ["O", 0.5427, 0.7992, 0.7571], ["Ba", 0.8754, 0.0593, 0.6882], ["O", 0.6615, 0.831, 0.9677], ["O", 0.9007, 0.5067, 0.8386], ["O", 0.0116, 0.2277, 0.9156], ["O", 0.08, 0.2604, 0.7869], ["O", 0.4435, 0.948, 0.8717], ["Al", 0.4864, 0.2857, 0.7876], ["Al", 0.7081, 0.3415, 0.8296], ["Ba", 0.9888, 0.8246, 0.9191], ["O", 0.9585, 0.8131, 0.835], ["O", 0.7438, 0.0832, 0.876], ["O", 0.8769, 0.0547, 0.8277], ["Al", 0.9506, 0.4586, 0.7201], ["Al", 0.8557, 0.6389, 0.8479], ["O", 0.2586, 0.7945, 0.916], ["Al", 0.7319, 0.3655, 0.6638], ["O", 0.6548, 0.2893, 0.6063], ["Al", 0.9953, 0.9932, 0.8409], ["O", 0.3758, 0.7031, 0.7062], ["O", 0.0728, 0.6489, 0.7244], ["Al", 0.9855, 0.175, 0.95], ["Al", 0.6983, 0.9573, 0.846], ["Al", 0.6809, 0.639, 0.6318], ["O", 0.424, 0.6546, 0.8073], ["Ba", 0.2484, 0.9527, 0.739], ["O", 0.2404, 0.587, 0.7605], ["Al", 0.4836, 0.0065, 0.6763], ["O", 0.35, 0.4617, 0.6816], ["O", 0.3982, 0.3748, 0.8021], ["O", 0.013, 0.3151, 0.856], ["O", 0.1509, 0.0291, 0.645], ["O", 0.0807, 0.7701, 0.6569], ["O", 0.1424, 0.3226, 0.9665], ["Al", 0.8173, 0.9668, 0.6229], ["O", 0.8212, 0.6785, 0.9654], ["O", 0.1495, 0.8195, 0.6073], ["O", 0.8059, 0.4112, 0.6987], ["O", 0.7019, 0.7344, 0.9178], ["Al", 0.0559, 0.5023, 0.846], ["O", 0.1005, 0.4331, 0.7102], ["O", 0.1573, 0.5479, 0.6524], ["O", 0.3247, 0.6778, 0.9655], ["O", 0.3924, 0.8508, 0.6525], ["O", 0.0164, 0.497, 0.6058], ["Al", 0.5994, 0.6895, 0.8877], ["Al", 0.0957, 0.4341, 0.7769], ["O", 0.5933, 0.965, 0.8201], ["Al", 0.7597, 0.304, 0.7731], ["O", 0.6693, 0.7863, 0.8564], ["O", 0.5397, 0.1565, 0.9149], ["Al", 0.6702, 0.6893, 0.9521], ["Al", 0.3365, 0.7721, 0.8858], ["Ba", 0.3519, 0.2911, 0.642], ["O", 0.6704, 0.4979, 0.8368], ["O", 0.3453, 0.7075, 0.6075], ["Al", 0.2086, 0.7254, 0.6377], ["Al", 0.5179, 0.8325, 0.6288], ["O", 0.8355, 0.1441, 0.6047], ["Al", 0.0295, 0.3789, 0.6312], ["O", 0.8397, 0.6841, 0.6071], ["Al", 0.394, 0.7364, 0.7797], ["O", 0.9964, 0.0366, 0.876], ["Al", 0.1612, 0.9455, 0.6753], ["Al", 0.4814, 0.6443, 0.682], ["O", 0.4292, 0.679, 0.8927], ["Al", 0.9397, 0.1644, 0.8825], ["Al", 0.5484, 0.0401, 0.7934], ["O", 0.5348, 0.9995, 0.6064], ["O", 0.6328, 0.1321, 0.7633], ["Ba", 0.2733, 0.9269, 0.8317], ["O", 0.3567, 0.1702, 0.9643], ["O", 0.6336, 0.7434, 0.7044], ["O", 0.3325, 0.0096, 0.6899], ["O", 0.316, 0.1618, 0.7714], ["O", 0.9332, 0.393, 0.7562], ["O", 0.9745, 0.9809, 0.6043], ["O", 0.1662, 0.8274, 0.9663], ["Al", 0.1749, 0.4316, 0.6767], ["O", 0.5838, 0.1779, 0.6583], ["O", 0.6632, 0.8311, 0.6035], ["Al", 0.5502, 0.8314, 0.7216], ["O", 0.3687, 0.8879, 0.7847], ["O", 0.6554, 0.3147, 0.9658], ["O", 0.6699, 0.4061, 0.7777], ["O", 0.096, 0.4648, 0.8126], ["O", 0.846, 0.3177, 0.6451], ["O", 0.5157, 0.5265, 0.9651], ["Al", 0.2163, 0.6108, 0.7244], ["Al", 0.2238, 0.22, 0.7943], ["O", 0.5294, 0.1869, 0.8124], ["O", 0.8174, 0.6035, 0.8834], ["Ba", 0.3135, 0.4545, 0.9264], ["O", 0.153, 0.3386, 0.6076], ["O", 0.6954, 0.9972, 0.6447], ["O", 0.5459, 0.6915, 0.6477], ["O", 0.5173, 0.4891, 0.886], ["O", 0.8394, 0.1725, 0.9665], ["O", 0.0634, 0.2734, 0.659], ["O", 0.0501, 0.9411, 0.7029], ["Al", 0.6894, 0.1606, 0.6274], ["O", 0.1589, 0.1049, 0.8233], ["Al", 0.5106, 0.168, 0.9491], ["Al", 0.5903, 0.1134, 0.8839], ["Al", 0.3124, 0.8225, 0.9499], ["O", 0.1961, 0.6557, 0.8615], ["O", 0.9957, 0.0222, 0.9638], ["Ba", 0.8445, 0.6841, 0.6959], ["Ba", 0.6447, 0.6641, 0.7941], ["Al", 0.015, 0.8576, 0.6287], ["O", 0.81, 0.2751, 0.8083], ["Al", 0.9581, 0.246, 0.8187], ["O", 0.6451, 0.2829, 0.8654], ["O", 0.4717, 0.9896, 0.965], ["O", 0.842, 0.8362, 0.6459]]}, "definitions": "The barrier for holes is the channel's valence edge less the insulator's, and that for electrons is the insulator's conduction edge less the channel's. By our own rule, the glass's valence edge passes over one filled level for every 20 anions, which in oxides usually puts it 0.2 to 0.7 eV under the highest, and with nitrogen can put it further. Its conduction edge passes over up to as many empty levels that are spread over fewer than ten atoms.", "run_times": ["r²SCAN and HSE06 on the channel's crystal (8 atoms): 8 s on 16 vCPUs (Intel Xeon).", "melt, quench and vibrations of the glass with PET-MAD, 6 runs (120 atoms): 1,482 to 2,731 s each on 4 vCPUs (AMD EPYC, Intel Xeon).", "r²SCAN relaxation of the glass in the DFT code, 6 runs (120 atoms): 84 to 347 s each on 16 vCPUs (AMD EPYC, Intel Xeon).", "levels of the glass in the DFT code, once with HSE06 and twice with dielectric-dependent PBE0, 6 runs (120 atoms): 211 to 323 s each on 16 vCPUs (AMD EPYC).", "melt and quench of the insulator on the channel with PET-MAD, 10 runs (288 atoms): 716 to 3,386 s each on 16 vCPUs (AMD EPYC, Intel Xeon).", "r²SCAN relaxation of the stack in the DFT code, 10 runs (384 atoms): 146 to 328 s each on 16 vCPUs (AMD EPYC, Intel Xeon)."]}